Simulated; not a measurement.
{"series": "Permittivity and gap: rutile TiO₂ with 2 Al for Ti and 1 O vacancy in 16 formula units, in the lowest arrangement found, as a (hkl) film clamped to the lattice of IrO₂", "what_changes": "the film's plane", "about": "These values are gathered from the members' own records, and the series may have further members that aren't given here. A pair of members is compared in the methods that have both. The methods disagree on it if two put it in opposite orders, each by more than any stated margin, and it's otherwise too close to tell if one is within that margin. Signs are counted likewise. A percentage is null where the mean size is within the margin. Agreement between methods doesn't show that they're right.", "quantities": [{"quantity": "1000 over the static permittivity normal to the film", "methods_and_checks": ["DFT in VASP at 0 K, in small ordered cells, from structures that the learned potential PET-MAD proposed. Each functional has its own relaxations. A ferroelectric cell's permittivity is that of one frozen domain. So a dopant or strain that makes it more polar can lower it here, and yet raise it at room temperature, by bringing the Curie point nearer. No such permittivity has a check against measurements. Of the checks against measurements that bear on such cells, r²SCAN+rVV10 passed 1 and missed 4, as the members' records say. It missed the check of changes with doping and alloying. A doped cell is one arrangement in one shape of cell, either of which can decide the sign of a change. Undoped rutile TiO₂ is much too soft here. Its permittivity in r²SCAN+rVV10 is about 270 along a and 440 along c, against a measured 90 and 167 at room temperature, and 115 and 251 at 4 K (Samara and Peercy). So it probably turns polar too readily with strain or dopants. In PBEsol even the stress-free crystal distorts, by its vibration at (½, ½, ¼), which the real one doesn't."], "members": [{"member": "(101)", "note": "By formal charges, its ions' shifts give a polarisation in µC/cm² of 7.8 in r²SCAN+rVV10, 8.9 in PBEsol and 7.9 in the LDA. Its own record lists a doubt.", "r²SCAN+rVV10": 2.3, "PBEsol": 2.3, "LDA": 3.7}, {"member": "(110)", "note": "By formal charges, its ions' shifts give a polarisation in µC/cm² of 27.7 in r²SCAN+rVV10, 31.6 in PBEsol and 29.5 in the LDA. Its own record lists a doubt.", "r²SCAN+rVV10": 20.0, "PBEsol": 20.4, "LDA": 20.9}], "agreement": {"margin": 0.4, "all methods": {"on_each_member's_sign": {"agree": 2, "disagree": 0}, "on_each_pair's_order": {"agree": 1, "disagree": 0}}, "PBEsol against r²SCAN+rVV10": {"on_each_member's_sign": {"agree": 2, "disagree": 0}, "on_each_pair's_order": {"agree": 1, "disagree": 0}, "mean_difference": 0.2, "mean_absolute_difference_as_percent_of_the_mean_size": 1.8, "mean_absolute_difference_in_changes_between_members_as_percent_of_their_mean_size": 2.3}, "LDA against r²SCAN+rVV10": {"on_each_member's_sign": {"agree": 2, "disagree": 0}, "on_each_pair's_order": {"agree": 1, "disagree": 0}, "mean_difference": 1.15, "mean_absolute_difference_as_percent_of_the_mean_size": 10.3, "mean_absolute_difference_in_changes_between_members_as_percent_of_their_mean_size": 2.8}}}, {"quantity": "1000 over the mean static permittivity", "methods_and_checks": ["DFT in VASP at 0 K, in small ordered cells, from structures that the learned potential PET-MAD proposed. Each functional has its own relaxations. A ferroelectric cell's permittivity is that of one frozen domain. So a dopant or strain that makes it more polar can lower it here, and yet raise it at room temperature, by bringing the Curie point nearer. No such permittivity has a check against measurements. Of the checks against measurements that bear on such cells, r²SCAN+rVV10 passed 1 and missed 4, as the members' records say. It missed the check of changes with doping and alloying. A doped cell is one arrangement in one shape of cell, either of which can decide the sign of a change. Undoped rutile TiO₂ is much too soft here. Its permittivity in r²SCAN+rVV10 is about 270 along a and 440 along c, against a measured 90 and 167 at room temperature, and 115 and 251 at 4 K (Samara and Peercy). So it probably turns polar too readily with strain or dopants. In PBEsol even the stress-free crystal distorts, by its vibration at (½, ½, ¼), which the real one doesn't."], "members": [{"member": "(101)", "note": "By formal charges, its ions' shifts give a polarisation in µC/cm² of 7.8 in r²SCAN+rVV10, 8.9 in PBEsol and 7.9 in the LDA. Its own record lists a doubt.", "r²SCAN+rVV10": 4.0, "PBEsol": 3.9, "LDA": 6.0}, {"member": "(110)", "note": "By formal charges, its ions' shifts give a polarisation in µC/cm² of 27.7 in r²SCAN+rVV10, 31.6 in PBEsol and 29.5 in the LDA. Its own record lists a doubt.", "r²SCAN+rVV10": 12.8, "PBEsol": 15.7, "LDA": 14.6}], "agreement": {"margin": 0.4, "all methods": {"on_each_member's_sign": {"agree": 2, "disagree": 0}, "on_each_pair's_order": {"agree": 1, "disagree": 0}}, "PBEsol against r²SCAN+rVV10": {"on_each_member's_sign": {"agree": 2, "disagree": 0}, "on_each_pair's_order": {"agree": 1, "disagree": 0}, "mean_difference": 1.4, "mean_absolute_difference_as_percent_of_the_mean_size": 17.9, "mean_absolute_difference_in_changes_between_members_as_percent_of_their_mean_size": 34.1}, "LDA against r²SCAN+rVV10": {"on_each_member's_sign": {"agree": 2, "disagree": 0}, "on_each_pair's_order": {"agree": 1, "disagree": 0}, "mean_difference": 1.9, "mean_absolute_difference_as_percent_of_the_mean_size": 22.6, "mean_absolute_difference_in_changes_between_members_as_percent_of_their_mean_size": 2.3}}}, {"quantity": "the permittivity between fields of ±1 MV/cm normal to the film", "methods_and_checks": ["DFT in VASP at 0 K, in small ordered cells, from structures that the learned potential PET-MAD proposed. Each functional has its own relaxations. Of the checks against measurements that bear on such cells, r²SCAN+rVV10 passed none and missed 1, as the members' records say. A doped cell is one arrangement in one shape of cell, either of which can decide the sign of a change."], "members": [{"member": "(101)", "note": "The field switches it in PBEsol. Its own record lists a doubt.", "r²SCAN+rVV10": 180.0, "PBEsol": 227.0, "LDA": 167.0}, {"member": "(110)", "note": "Its own record lists a doubt.", "r²SCAN+rVV10": 49.8, "PBEsol": 48.7, "LDA": 47.6}], "agreement": {"margin": 5.0, "all methods": {"on_each_member's_sign": {"agree": 2, "disagree": 0}, "on_each_pair's_order": {"agree": 1, "disagree": 0}}, "PBEsol against r²SCAN+rVV10": {"on_each_member's_sign": {"agree": 2, "disagree": 0}, "on_each_pair's_order": {"agree": 1, "disagree": 0}, "mean_difference": 23.0, "mean_absolute_difference_as_percent_of_the_mean_size": 20.9, "mean_absolute_difference_in_changes_between_members_as_percent_of_their_mean_size": 36.9}, "LDA against r²SCAN+rVV10": {"on_each_member's_sign": {"agree": 2, "disagree": 0}, "on_each_pair's_order": {"agree": 1, "disagree": 0}, "mean_difference": -7.6, "mean_absolute_difference_as_percent_of_the_mean_size": 6.6, "mean_absolute_difference_in_changes_between_members_as_percent_of_their_mean_size": 8.3}}}, {"quantity": "the gap, in eV", "methods_and_checks": ["DFT in VASP at 0 K, in small ordered cells, from structures that the learned potential PET-MAD proposed. Each functional has its own relaxations, but for the hybrids and any G₀W₀, which are on the r²SCAN+rVV10 structures. Of the checks against measurements that bear on such cells, HSE06 passed 1 and missed none, as the members' records say. A doped cell is one arrangement in one shape of cell, either of which can decide the sign of a change."], "members": [{"member": "(101)", "note": "Its own record lists a doubt.", "r²SCAN+rVV10": 2.35, "PBEsol": 2.01, "LDA": 1.98, "HSE06": 3.55, "dielectric-dependent hybrid": 3.34}, {"member": "(110)", "note": "Its own record lists a doubt.", "r²SCAN+rVV10": 2.51, "PBEsol": 2.18, "LDA": 2.12, "HSE06": 3.71, "dielectric-dependent hybrid": 3.53}], "agreement": {"margin": 0.02, "all methods": {"on_each_member's_sign": {"agree": 2, "disagree": 0}, "on_each_pair's_order": {"agree": 1, "disagree": 0}}, "PBEsol against r²SCAN+rVV10": {"on_each_member's_sign": {"agree": 2, "disagree": 0}, "on_each_pair's_order": {"agree": 1, "disagree": 0}, "mean_difference": -0.335, "mean_absolute_difference_as_percent_of_the_mean_size": 13.8, "mean_absolute_difference_in_changes_between_members_as_percent_of_their_mean_size": 6.3}, "LDA against r²SCAN+rVV10": {"on_each_member's_sign": {"agree": 2, "disagree": 0}, "on_each_pair's_order": {"agree": 1, "disagree": 0}, "mean_difference": -0.38, "mean_absolute_difference_as_percent_of_the_mean_size": 15.6, "mean_absolute_difference_in_changes_between_members_as_percent_of_their_mean_size": 12.5}, "HSE06 against r²SCAN+rVV10": {"on_each_member's_sign": {"agree": 2, "disagree": 0}, "on_each_pair's_order": {"agree": 1, "disagree": 0}, "mean_difference": 1.2, "mean_absolute_difference_as_percent_of_the_mean_size": 49.4, "mean_absolute_difference_in_changes_between_members_as_percent_of_their_mean_size": 0.0}, "dielectric-dependent hybrid against r²SCAN+rVV10": {"on_each_member's_sign": {"agree": 2, "disagree": 0}, "on_each_pair's_order": {"agree": 1, "disagree": 0}, "mean_difference": 1.0, "mean_absolute_difference_as_percent_of_the_mean_size": 41.4, "mean_absolute_difference_in_changes_between_members_as_percent_of_their_mean_size": 18.8}}}]}